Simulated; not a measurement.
{"property": "migration barrier of a dopant or an impurity", "host": "TiSi2", "host_structure": "C54", "guest": "Nb", "defect": "Nb on a site of Ti, paired with a vacancy of Ti", "definition": "The highest point of the lowest path that was found on which the guest can travel without end in at least one direction, counted from the defect's lowest form (a form is a relaxed local minimum). As for diffusion in equilibrium, the path needn't pass through that form, though a guest that starts there has to get out of it first. Only paths on which the vacancy stays within 4.9 Å of the guest's site count, so the path has any way that the vacancy needs round the guest as well as their exchange. At most one host atom may be on a site of another element, and it has to stay near the guest. It leaves out the energy to form the vacancy.", "method": "Plane-wave PAW DFT in our DFT code, on the host's r²SCAN lattice, with the supercell fixed and all atoms free. Forms were relaxed from many starts and joined by climbing-image elastic bands, in r²SCAN at 420 eV, in 96 sites with 2×2×2 k-points. In all it took 34 relaxations and 49 bands in r²SCAN. r²SCAN's barrier is from single points on the deciding structures, at 520 eV with 4×4×4 k-points. It has no spin polarisation. There is no zero-point, thermal, spin–orbit or added dispersion term.", "known_errors": "r²SCAN missed 10 measured activation energies of solutes in Cu and Al by 0.23 eV on average (at worst 0.56 too low). No other host was checked. The search can miss a lower form or path. A second one, with other random starts and twice the effort, moved 3 of 97 barriers by over 0.1 eV. VASP, on the same structures, came within 0.02 eV of 18 r²SCAN barriers of closed-shell defects in hosts with a gap, on average, and 0.11 at worst.", "migration_barrier_eV": {"r2SCAN": 4.75}, "r2SCAN_barrier_is_for_travel": "in all three dimensions", "highest_hop_in_which_the_guest_moves": {"top_over_the_lowest_form_eV": {"r2SCAN": 4.75}, "top_over_its_own_lower_end_in_r2SCAN_as_relaxed_eV": 4.65}, "directions": {"about": "These are r²SCAN's as relaxed, and those by extent count from form A. Directions and planes are in the conventional cell, and stand for their equivalents, which together may span more dimensions than one path does. All but the lowest had a lighter search, and so are upper bounds.", "r2SCAN_barriers_by_extent_of_travel_eV": {"in all three dimensions": 4.71}}, "path": {"about": "Structures and energies here are r²SCAN's as relaxed, before the final single points, and energies count from form A. A letter stands for all of a form's copies by symmetry, and a hop may be taken either way. Up to five of the lowest forms are listed, with those on the path. Other atoms than those named may lie well off their sites.", "forms": {"A": {"r2SCAN_energy_eV": 0.0, "is": "Nb on a site of Ti, with a site of Ti empty 4.9 Å from its own. Nearest to the guest are 10 Si at 2.57 to 2.79 Å and 4 Ti at 3.17 to 3.21 Å."}, "B": {"r2SCAN_energy_eV": 0.04, "is": "Nb on a site of Ti, with a site of Ti empty 4.8 Å from its own. Nearest to the guest are 10 Si at 2.58 to 2.79 Å and 4 Ti at 3.17 to 3.20 Å."}, "C": {"r2SCAN_energy_eV": 0.05, "is": "Nb on a site of Ti, with a site of Ti empty 4.8 Å from its own. Nearest to the guest are 10 Si at 2.57 to 2.80 Å and 4 Ti at 3.18 to 3.19 Å."}, "D": {"r2SCAN_energy_eV": 0.06, "is": "Nb on a site of Ti, with a site of Ti empty 3.2 Å from its own. Nearest to the guest are 10 Si at 2.55 to 2.78 Å and at least 2 Ti at 3.17 to 3.18 Å."}, "E": {"r2SCAN_energy_eV": 0.09, "is": "Nb on a site of Ti, with a site of Ti empty 4.7 Å from its own. Nearest to the guest are 10 Si at 2.58 to 2.84 Å and 4 Ti at 3.17 to 3.22 Å."}}, "hops": [{"hop": 1, "between": ["D", "A"], "largest_moves": "Ti by 3.3 Å", "r2SCAN_energies_along_it_eV": [0.06, 0.5, 1.87, 2.92, 3.86, 3.51, 2.55, 0.99, 0.33, 0.0]}, {"hop": 2, "between": ["D", "C"], "largest_moves": "Ti by 3.3 Å", "r2SCAN_energies_along_it_eV": [0.06, 0.52, 1.87, 2.9, 3.88, 3.56, 2.61, 1.05, 0.39, 0.05]}, {"hop": 3, "between": ["E", "C"], "largest_moves": "Ti by 3.3 Å", "r2SCAN_energies_along_it_eV": [0.09, 0.54, 1.91, 2.96, 3.89, 3.54, 2.56, 1.02, 0.37, 0.05]}, {"hop": 4, "between": ["E", "B"], "largest_moves": "Ti by 3.3 Å", "r2SCAN_energies_along_it_eV": [0.09, 0.54, 1.91, 3.39, 3.92, 3.57, 2.6, 1.04, 0.38, 0.04]}, {"hop": 5, "between": ["D", "D"], "largest_moves": "Nb by 3.3 Å", "r2SCAN_energies_along_it_eV": [0.06, 0.82, 2.35, 4.1, 4.71, 4.53, 3.76, 2.41, 0.49, 0.06], "is_the_highest": true}], "a_sequence_of_hops_that_repeats": [1, 2, 3, 4, 4, 3, 2, 5, 1], "at_the_highest_saddle": "Nearest to the guest are 6 Si at 2.38 to 2.84 Å."}, "r2SCAN_as_relaxed_by_sites_in_the_supercell_eV": {"96": 4.71}, "structures": {"about": "The cells are the host's r²SCAN ones. The atoms are those within 4.5 Å of the guest, in Å from it, as r²SCAN relaxed them. The saddle needn't lie beside the lowest form.", "space_group": "Fddd (70)", "conventional_cell_ang": [[4.78, 0.0, 0.0], [0.0, 8.231, 0.0], [0.0, 0.0, 8.519]], "supercell_ang": [[0.0, 8.231, -8.519], [0.0, -8.231, -8.519], [-9.56, 8.231, 0.0]], "lowest_form": ["Nb 0.00 0.00 0.00", "Si -1.22 -0.75 2.13", "Si 1.21 -0.75 -2.15", "Si -1.22 0.74 -2.16", "Si 1.29 0.66 2.22", "Si 2.38 1.33 -0.01", "Si 2.41 -1.34 -0.01", "Si -2.42 1.33 -0.01", "Si -2.42 -1.36 -0.01", "Si 0.00 2.78 -0.01", "Si -0.02 -2.79 -0.02", "Ti -1.18 2.03 2.13", "Ti 1.18 2.04 -2.14", "Ti 1.18 -2.10 2.10", "Ti -1.20 -2.06 -2.14", "Si 1.19 3.38 2.13", "Si 3.49 -0.66 2.19", "Si 1.19 -3.39 -2.14", "Si -1.21 3.39 -2.14", "Si -1.21 -3.41 2.13", "Si 3.58 0.70 -2.14", "Si -3.60 0.71 2.12", "Si -3.60 -0.72 -2.13", "Si -0.01 -1.36 4.23", "Si -0.01 -1.35 -4.27", "Si -0.02 1.34 4.27", "Si 0.00 1.34 -4.28"], "highest_saddle": ["Nb 0.00 0.00 0.00", "Si -1.43 -1.34 1.35", "Si -0.03 1.91 -1.50", "Si -1.36 1.82 1.28", "Si 2.43 -0.31 -0.91", "Si -2.45 -0.43 -1.01", "Si 1.08 -2.39 1.10", "Si 0.03 -0.35 3.20", "Si 1.08 -1.06 -2.91", "Ti -1.20 0.36 -3.09", "Si 1.15 3.08 1.18", "Ti 2.36 2.43 -0.99", "Ti -2.43 2.40 -0.94", "Ti -3.58 0.32 1.17", "Si 1.34 1.60 -3.29", "Si 3.59 -1.02 1.23", "Si 2.34 -3.09 -0.98", "Si -1.12 -2.41 -2.99", "Si -2.41 -3.11 -0.92", "Si 2.29 0.94 3.22", "Ti -0.03 2.39 3.32", "Si 3.55 1.69 1.16", "Si 0.04 4.07 -0.80", "Si -2.44 1.01 3.33", "Ti -1.24 -3.89 1.20", "Ti 2.34 -1.76 3.31", "Si -0.04 -3.03 3.29"]}, "warnings_in_any_run_including_those_set_aside": {"cutoff_below_recommended": "The cutoff of 420 eV is below the recommended 500 eV.", "neb_electronic_states": "The barrier may be based on energies from two different electronic states.", "neb_end_point": "The last end point is at least 3.640 eV higher than another geometry on the same side of the energy maximum, so the barrier from this end point is underestimated."}, "run_times": ["a stretch of the search, which is many r²SCAN relaxations and elastic bands, in our DFT code, 4 runs (95 atoms): 3,763 to 6,933 s each on 16 vCPUs (AMD EPYC).", "r²SCAN single point, at the higher cutoff and on the finer mesh, in our DFT code, 5 runs (95 atoms): 197 to 232 s each on 16 vCPUs (AMD EPYC)."]}